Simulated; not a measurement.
{"formula": "KLaO2", "space_group": "R-3m", "property": "effective masses", "method": {"name": "r²SCAN without spin–orbit coupling or phonons, as the bare bands' conductivity masses, averaged over each edge's carriers at 300 K", "program": "The DFT code and BoltzTraP2 26.3.1", "known_error": "We have no test on bands as narrow as its holes', whose masses depend strongly on the functional, and whose real carriers often hop as small polarons, while in our tests the electrons' masses of 12 semiconductors were 8% off HSE06's."}, "notes": ["A carrier's mass is the harmonic mean over directions.", "The distance to the next band is the least at one k-point, among the states within 0.1 eV of the edge.", "Coordinates of k are in the reciprocal axes of the conventional cell.", "The remaining notes are on the crystal's structure and ground state.", "The gap in r²SCAN is typically 20 to 30% too narrow, by our tests."], "structure": {"cell": {"a": 3.717, "c": 18.651}, "sites": [["K", "3a", 0, 0, 0], ["La", "3b", 0, 0, 0.5], ["O", "6c", 0, 0, 0.2311]], "relaxed_in": "r²SCAN", "starting_structure": "a measured one from the Crystallography Open Database"}, "values": {"electron_mass_mₑ": 0.85, "electron_masses_by_direction_mₑ": {"in the ab plane": 0.96, "along c": 0.69}, "electron_density_of_states_mass_mₑ": 1.9, "effective_density_of_conduction_states_at_300_K_per_cm3": 6.5e+19, "conduction_bottom_at": "zone-boundary point k = (0, 0.5, 1)", "distance_to_the_next_conduction_band_eV": 1.41, "hole_mass_mₑ": 3.2, "hole_masses_by_direction_mₑ": {"in the ab plane": 2.4, "along c": 8.8}, "hole_density_of_states_mass_mₑ": 12, "effective_density_of_valence_states_at_300_K_per_cm3": 1e+21, "valence_top_at": "zone-boundary point k = (0, 0.5, 1)", "distance_to_the_next_valence_band_eV": 0.0}, "ground_state": {"method": "r²SCAN", "program": "dft", "energy_above_hull_meV_per_atom": 0, "magnetic_order": "none"}, "run_times": {"this_property": ["r²SCAN single point with band energies, 5 runs (4 atoms, 108 k-points): from 4 s (bands at 260 k-points) to 6 s (bands at 98 k-points) on 4 vCPUs (AMD EPYC), summing to 25 s.", "BoltzTraP2, band interpolation and Boltzmann transport (4 atoms, 4 bands, 615 irreducible k-points): 9 s on 4 vCPUs (AMD EPYC).", "Together these used 2.3 vCPU-minutes."]}}